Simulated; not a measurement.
{"formula": "CrNiIr2", "space_group": "Pmmm", "property": "magnetic moments under pressure", "method": {"name": "r²SCAN, from cells of slightly less and more volume with the shape and atoms relaxed, at 0 K", "program": "dft", "known_error": "In our tests of r²SCAN on three strongly magnetic metals, the net moment's fall with pressure was within 12% of the measured one in two of them, but three times too small in YFe₂, and in 29 crystals whose d ln m/d ln V was 1 or more, another meta-GGA found no magnetic order in half, and typically differed by a factor of two in the rest."}, "notes": ["The values leave out spin–orbit coupling.", "The remaining notes are on the crystal's structure and ground state.", "r²SCAN puts the magnetic metals Cr, Fe and Co too low in energy beside many of their compounds, so one that has been made can seem unstable, most of all where that element is among its competing phases.", "r²SCAN can give a metal moments that are too large, or that the real one lacks, and can choose the wrong order."], "caution": "The crystal's structure or ground state is in some doubt; see the notes after the results.", "values": {"log_moment_slope_with_log_volume": 3.76, "hydrostatic_bulk_modulus_GPa": 251}, "structure": {"cell": {"a": 2.679, "b": 3.621, "c": 5.333}, "sites": [["Cr", "1a", 0, 0, 0], ["Ni", "1c", 0, 0, 0.5], ["Ir", "2t", 0.5, 0.5, 0.2524]], "relaxed_in": "r²SCAN", "starting_structure": "a calculated one from the Alexandria database"}, "ground_state": {"method": "r²SCAN", "program": "dft", "energy_above_hull_meV_per_atom": 83, "magnetic_order": "ferrimagnetic", "kind_of_order_is_decided_in_this_method": false}, "notes_on_the_results": {"notes": ["With 2% less and more volume (steps of 0.02 in ln V), and the shape and atoms relaxed, in the same magnetic order, the pressure changes by +5.27 and −4.77 GPa, which is a bulk modulus of 251 GPa. Each 1% of volume changes a by 0.32%, b by 0.38% and c by 0.29%.", "The integral of the spin density's size, which is 0.84 μB per atom, changes by −7.93% when squeezed and by +7.10% when stretched, so d ln m/d ln V is 3.76. The net moment changes by −0.116 and +0.089 μB per formula unit.", "The remaining notes are on the crystal's structure and ground state.", "The magnetic order is undecided, since the lowest states are too close to rank with confidence."]}, "run_times": {"this_property": ["r²SCAN relaxation in a fixed cell, 8 runs (8 atoms, 810 k-points, spin-polarised): from 14 s (1 step) to 25 s (3 steps) on 16 vCPUs (AMD EPYC), summing to 2.6 min."]}}